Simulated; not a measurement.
{"case": "Sb in place of Si at the interface of C49-TiSi₂(131) on Si(111)", "method": "The results below are calculated by density functional theory, and not measured. Each follows the name of its functional. The learned potential PET-MAD relaxed 298 starting structures. From its lowest and displacements of the best, r²SCAN in our DFT code (PAW, 500 eV, Gaussian smearing of 0.1 eV) relaxed 25 to 0.02 eV/Å on a shifted 3×2 k-mesh, and gave the listed sites' values on 6×4. The slab has a dipole correction. Its two ends are held, at the distance that PET-MAD's relaxation or else the clean cell gave, unless r²SCAN's stress across it was over 0.3 GPa and so reset that. HSE06, also in our DFT code, ran on the whole cell at r²SCAN's structures. Its value is its difference from r²SCAN on 3×2, added to r²SCAN's. Taking that on 2×2 instead moves the energies and shifts that are given by up to 0.02 eV. For 5 of HSE06's sites our DFT code warned that a state with a gap or unpaired electrons might lie lower, which wasn't pursued. Band edges are the bulk crystal's in the same functional, placed in the cell by the potential at its atoms. For the lower density, only each region's lowest site, and any undistorted rival of a distorted one, were relaxed again by r²SCAN in a wider cell, with spin where they had it and values on 3×3. The meshes leave a change of under about 0.03 eV between the densities unresolved. A site has spin only where a moment is given. Nothing has spin–orbit coupling.", "check_against_measurements": "This method failed its check against measurements: r²SCAN missed 14 segregation and partition energies at silicides and germanides by 0.46 eV (root mean square), against 0.28 eV for guessing zero, though nearly all of those rest on one study each and about half weren't at equilibrium. Its shifts at the lowest site missed 22 measured changes in the effective barrier, mostly at unknown densities of dopant, by 0.26 eV, against 0.29 eV for guessing no change, and had the right sign for only 11 of the 15 that were 0.1 eV or more. No measurement tested the segregation energy from the semiconductor's interior, which site is lowest, the barriers themselves, or any value in HSE06 or at the lower density.", "numerical_checks": "In 24 cases at contacts, r²SCAN single points in VASP came within 0.08 eV of our DFT code's for one segregation energy each and any shift, and a finer k-mesh moved those by up to 0.04 eV. A longer search found no lower site for that energy but for a form of Se in Si that only a dense sheet can take. A slab thinner by a fifth moved four dopants' energies at one contact by up to 0.07 eV from the semiconductor's interior and 0.13 eV from the metal's.", "limits": "This is one ordered interface at 0 K, with one dopant atom in each cell. It has no steps, dislocations, vacancies, clusters or second phases, which can dominate a real sample, and nothing tests whether so much of the dopant would dissolve.", "interface": "Calculated figures here are r²SCAN's, unless another method is named. C49-TiSi₂ (space group Cmcm, with a = 3.53, b = 13.52 and c = 3.57 Å before straining) is laid with its (131) face on Si(111), and its [1 −1 2] direction along the semiconductor's [1 0 −1]. The semiconductor has r²SCAN's own lattice, and the contact is strained to fit it, by −1.8% along that direction and +1.1% across it, with a shear strain of 1.5%. This orientation was picked because it fits a small cell, and needn't be the one in which a real film grows. The Si ends in a plane of 6 Si. The next plane has 8 Si and 4 Ti, and the one over it 8 Si and 4 Ti. The bonds from the semiconductor to the contact, up to 1.2 times the sum of the covalent radii, are 4 Si–Ti of 2.55 to 3.00 Å and 4 Si–Si of 2.40 to 2.53 Å. The slab has 29 Å of the semiconductor under 16 Å of the contact. The contact's far face is held on the strained crystal's sites, and is bare. Hydrogen closes every bond of the semiconductor's far face. The learned potential PET-MAD searched over where each crystal ends and how the two lie, with single atoms of Ti and Si added or removed, and r²SCAN relaxed 10 of its lowest structures. The lowest of those was taken. Short anneals with that potential then found no lower arrangement of the same atoms. The search may have missed a lower structure, and kept only abrupt ones, so any mixing or further reaction of the two crystals is left out. The structure wasn't compared with a measured one.", "definitions": "The segregation energy is that of the cell with Sb on the lowest site found at the interface, less that with it on the lowest found in one side's interior, both in place of Si. It is negative where the dopant prefers the interface, which reaches from about 4.7 Å under the boundary to 4.5 Å over it. The boundary is the height at which Si, below, meets C49-TiSi₂. The energies in sites count from that lowest site at the interface. Every cell is neutral and has one dopant, so in an interior too the dopants form a sheet. Its carriers can pass to the other side, 1 to 2 nm away, so that reference isn't a bulk crystal's at a set Fermi level. The shift is the doped cell's barrier for electrons less the clean cell's, from the electrostatic potential at the deep atoms of each side, so that it includes any band bending in the first 1 to 2 nm. The barrier for holes changes by as much the other way. A barrier lies between the Fermi level and a band edge of bulk Si, and is negative where the Fermi level is in that band. Sb was also tried in place of Ti or as an interstitial, with DFT only where the potential put that near the lowest. Sites that replace different atoms are compared at the chemical potentials that the crystals Si and TiSi₂ set.", "warnings": ["Some of these results are doubtful; see the notes after them."], "dopant_density_in_1e14_per_cm2": 1.3, "segregation_energy_eV": {"from the interior of Si": {"r2SCAN": -1.19, "HSE06": -1.25}, "from the interior of C49-TiSi₂": {"r2SCAN": -1.75, "HSE06": -1.76}}, "electron_barrier_shift_eV": {"r2SCAN": -0.15, "HSE06": -0.2}, "lowest_site_at_the_interface": {"relaxed_in": "r2SCAN", "place": "the first atomic layer of Si", "sort": "in place of Si", "height_over_the_boundary_A": -1.2, "neighbours": "3 Si at 2.56 to 2.57 Å and 1 Ti at 2.78 Å", "replaces_atom": 126}, "partition_energy_eV": {"inside C49-TiSi₂ less inside Si": {"r2SCAN": 0.55, "HSE06": 0.51}}, "barriers_eV": {"r2SCAN": {"clean": {"for electrons": 0.68, "for holes": 0.1}, "doped": {"for electrons": 0.53, "for holes": 0.25}}, "HSE06": {"clean": {"for electrons": 0.89, "for holes": 0.26}, "doped": {"for electrons": 0.69, "for holes": 0.46}}}, "at_a_lower_density_in_r2SCAN": {"dopant_density_in_1e14_per_cm2": 0.65, "segregation_energy_eV": {"from the interior of Si": -1.04, "from the interior of C49-TiSi₂": -1.72}, "electron_barrier_shift_eV": -0.07, "neighbours_at_the_interface": "3 Si at 2.56 to 2.58 Å and 1 Ti at 2.78 Å"}, "sites": [{"relaxed_in": "r2SCAN", "place": "the interior of Si", "sort": "in place of Si", "height_over_the_boundary_A": -14.6, "neighbours": "4 Si at 2.55 to 2.57 Å", "replaces_atom": 52, "counts_as_the_interface": false, "energy_eV": {"r2SCAN": 1.19, "HSE06": 1.25}, "raises_the_upper_ends_levels_against_the_lowers_by_eV": {"r2SCAN": 0.73}}, {"relaxed_in": "r2SCAN", "place": "the sixth atomic layer of Si", "sort": "in place of Si", "height_over_the_boundary_A": -8.3, "neighbours": "4 Si at 2.55 to 2.57 Å", "replaces_atom": 56, "counts_as_the_interface": false, "energy_eV": {"r2SCAN": 0.95}, "raises_the_upper_ends_levels_against_the_lowers_by_eV": {"r2SCAN": 0.69}}, {"relaxed_in": "r2SCAN", "place": "the third atomic layer of Si", "sort": "in place of Si", "height_over_the_boundary_A": -4.1, "neighbours": "3 Si at 2.57 to 2.58 Å", "replaces_atom": 124, "largest_move_of_another_atom_A": 1.0, "counts_as_the_interface": true, "energy_eV": {"r2SCAN": 0.31, "HSE06": 0.34}, "electron_barrier_shift_eV": {"r2SCAN": -0.23, "HSE06": -0.27}}, {"relaxed_in": "r2SCAN", "place": "the second atomic layer of Si", "sort": "in place of Si", "height_over_the_boundary_A": -2.0, "neighbours": "4 Si at 2.57 to 2.61 Å", "replaces_atom": 125, "counts_as_the_interface": true, "energy_eV": {"r2SCAN": 0.28}, "electron_barrier_shift_eV": {"r2SCAN": -0.21}}, {"relaxed_in": "r2SCAN", "place": "the first atomic layer of Si", "sort": "in place of Si", "height_over_the_boundary_A": -1.3, "neighbours": "3 Si at 2.55 to 2.56 Å and 1 Ti at 2.69 Å", "replaces_atom": 122, "counts_as_the_interface": true, "energy_eV": {"r2SCAN": 0.01, "HSE06": 0.01}, "electron_barrier_shift_eV": {"r2SCAN": -0.17, "HSE06": -0.22}}, {"relaxed_in": "r2SCAN", "place": "the first atomic layer of Si", "sort": "in place of Si", "height_over_the_boundary_A": -1.2, "neighbours": "3 Si at 2.55 to 2.61 Å and 1 Ti at 2.87 Å", "replaces_atom": 110, "counts_as_the_interface": true, "energy_eV": {"r2SCAN": 0.32}, "electron_barrier_shift_eV": {"r2SCAN": -0.09}}, {"relaxed_in": "r2SCAN", "place": "the first atomic layer of Si", "sort": "in place of Si", "height_over_the_boundary_A": -1.2, "neighbours": "3 Si at 2.56 to 2.57 Å and 1 Ti at 2.78 Å", "replaces_atom": 126, "counts_as_the_interface": true, "energy_eV": {"r2SCAN": 0.0, "HSE06": 0.0}, "electron_barrier_shift_eV": {"r2SCAN": -0.15, "HSE06": -0.2}}, {"relaxed_in": "r2SCAN", "place": "the interior of C49-TiSi₂", "sort": "in place of Si", "height_over_the_boundary_A": 7.8, "neighbours": "4 Si at 2.66 to 2.69 Å and 4 Ti at 2.68 to 2.75 Å", "replaces_atom": 198, "counts_as_the_interface": false, "energy_eV": {"r2SCAN": 1.75, "HSE06": 1.76}}], "change_in_an_electrons_potential_energy": {"about": "In r²SCAN, with the dopant on that lowest site: the median over the other atoms in slices of 4 Å, against the deep atoms of Si.", "height_over_the_boundary_A": [-30, -26, -21, -17, -14, -10, -6, -2, 2, 7, 10, 13, 17], "eV": [0.0, 0.0, 0.0, 0.0, 0.0, -0.01, -0.02, 0.05, 0.15, 0.15, 0.15, 0.15, 0.15]}, "structures": {"about": "Cartesian positions in Å, both relaxed in r²SCAN. The doped one has the lowest site at the interface, and began from PET-MAD's relaxed structure. Atoms count from 1.", "cell": [[-7.6993, 0.0, 0.0], [1.9248, -10.0016, 0.0], [0.0, 0.0, 61.5552]], "boundary_z": 38.29, "held_atoms": [1, 2, 8, 9, 15, 16, 22, 23, 29, 30, 36, 37, 43, 44, 45, 46, 47, 48, 187, 188, 189, 190, 191, 192, 217, 218, 219, 220, 221, 222], "clean": ["Si -0.001 -6.665 7.995", "Si -5.775 -5.553 8.755", "Si -5.774 -5.554 11.109", "Si -3.849 -4.443 11.895", "Si -3.848 -4.443 14.252", "Si -1.923 -3.332 15.037", "Si -1.922 -3.332 17.394", "Si -1.926 -3.331 7.995", "Si -0.001 -2.219 8.755", "Si 0.000 -2.220 11.109", "Si -5.774 -1.109 11.895", "Si -5.773 -1.109 14.251", "Si -1.923 -10.000 15.037", "Si -1.922 -10.000 17.394", "Si -3.851 -6.665 7.995", "Si -1.926 -5.553 8.755", "Si -1.924 -5.554 11.109", "Si 0.000 -4.443 11.895", "Si 0.002 -4.443 14.251", "Si -5.773 -3.332 15.037", "Si -5.772 -3.332 17.393", "Si -5.775 -3.331 7.995", "Si -3.851 -2.219 8.755", "Si -3.849 -2.220 11.109", "Si -1.924 -1.109 11.896", "Si -1.923 -1.109 14.252", "Si 1.927 -10.000 15.038", "Si 1.928 -10.000 17.395", "Si 1.924 -9.998 7.995", "Si -3.851 -8.887 8.755", "Si -3.849 -8.888 11.109", "Si -1.924 -7.777 11.895", "Si -1.923 -7.777 14.251", "Si 0.002 -6.666 15.036", "Si 0.003 -6.666 17.393", "Si -1.926 -9.999 7.995", "Si -0.001 -8.887 8.755", "Si 0.000 -8.888 11.109", "Si -5.774 -7.777 11.895", "Si -5.773 -7.777 14.251", "Si -3.848 -6.666 15.037", "Si -3.846 -6.667 17.394", "H -0.001 -6.665 6.500", "H -1.926 -3.330 6.500", "H -3.851 -6.664 6.500", "H -5.775 -3.331 6.500", "H 1.924 -9.999 6.500", "H -1.926 -9.999 6.500", "Si 0.003 -2.222 18.180", "Si 0.004 -2.222 20.537", "Si -5.770 -1.111 21.324", "Si -5.769 -1.111 23.682", "Si -1.919 -10.001 24.466", "Si -1.918 -10.001 26.824", "Si 0.006 -8.893 27.618", "Si 0.006 -8.895 29.979", "Si -5.766 -7.783 30.764", "Si 0.003 -8.889 18.179", "Si 0.004 -8.889 20.536", "Si -5.770 -7.778 21.322", "Si -5.769 -7.778 23.679", "Si -3.845 -6.667 24.466", "Si -3.845 -6.666 26.824", "Si -1.918 -5.554 27.604", "Si -1.917 -5.554 29.959", "Si 0.003 -4.439 30.752", "Si -3.847 -2.221 18.179", "Si -3.846 -2.222 20.535", "Si -1.921 -1.110 21.320", "Si -1.921 -1.111 23.676", "Si 1.928 -10.001 24.462", "Si 0.002 0.000 26.818", "Si -3.848 -8.892 27.601", "Si -3.850 -8.894 29.955", "Si -1.931 -7.778 30.735", "Si -3.846 -8.889 18.181", "Si -3.845 -8.889 20.538", "Si -1.920 -7.778 21.325", "Si -1.919 -7.777 23.683", "Si 0.008 -6.668 24.471", "Si 0.010 -6.669 26.831", "Si -5.766 -5.555 27.622", "Si -5.763 -5.555 29.986", "Si -3.830 -4.438 30.761", "Si -5.772 -5.556 18.177", "Si -5.770 -5.556 20.534", "Si -3.846 -4.445 21.318", "Si -3.845 -4.446 23.674", "Si -1.920 -3.335 24.456", "Si -1.918 -3.336 26.809", "Si 0.006 -2.226 27.592", "Si 0.007 -2.228 29.944", "Si -5.767 -1.122 30.720", "Si -1.921 -5.556 18.179", "Si -1.920 -5.556 20.536", "Si 0.005 -4.446 21.322", "Si 0.007 -4.447 23.679", "Si -5.767 -3.336 24.465", "Si -5.764 -3.336 26.822", "Si -3.837 -2.224 27.603", "Si -3.831 -2.224 29.959", "Si -1.905 -1.123 30.758", "Si -5.770 -7.788 33.127", "Si -3.854 -6.652 33.906", "Si -3.903 -6.689 36.279", "Si -1.950 -5.575 37.093", "Si 0.007 -4.444 33.115", "Si -5.755 -3.335 33.877", "Si -5.786 -3.346 36.238", "Si -3.890 -2.171 37.053", "Si -1.944 -7.780 33.085", "Si -0.020 -6.675 33.853", "Si -0.060 -6.722 36.193", "Si -5.875 -5.585 37.029", "Si -3.820 -4.435 33.125", "Si -1.897 -3.330 33.957", "Si -1.914 -3.309 36.369", "Si 0.056 -2.227 37.164", "Si -5.761 -1.123 33.068", "Si -3.840 -0.012 33.831", "Si -1.936 -9.962 36.165", "Si 0.005 -8.922 37.032", "Si -1.889 -1.117 33.121", "Si -7.656 -0.017 33.910", "Si -5.737 -10.000 36.276", "Si -3.818 -8.893 37.139", "Ti -4.142 -3.458 39.735", "Ti -1.058 -4.261 39.444", "Si -1.122 -6.907 39.541", "Si -4.159 -0.917 39.177", "Si -7.187 -0.156 39.555", "Si -5.681 -7.701 39.475", "Ti -3.443 -0.877 41.830", "Ti -0.305 -1.618 41.628", "Si -0.267 -4.184 41.858", "Si -1.468 -8.237 41.564", "Si -4.550 -7.464 41.687", "Si -5.000 -4.961 41.648", "Ti -0.816 -8.171 44.042", "Ti -5.354 -8.921 43.821", "Si -7.282 -1.511 44.077", "Si -0.793 -5.581 43.731", "Si -3.837 -4.792 43.884", "Si -4.284 -2.286 43.886", "Ti -3.200 -8.528 39.697", "Ti -0.054 -9.269 39.560", "Si -1.963 -1.842 39.566", "Si -3.261 -5.883 39.238", "Si -6.224 -5.092 39.356", "Si -6.692 -2.617 39.425", "Ti -2.472 -5.838 41.818", "Ti 0.650 -6.588 41.524", "Si 0.732 -9.174 41.886", "Si -2.423 -3.238 41.534", "Si -5.503 -2.484 41.699", "Si -4.032 -9.973 41.696", "Ti -1.771 -3.172 44.031", "Ti -6.324 -3.931 43.807", "Si -6.328 -6.514 44.047", "Si -1.753 -0.569 43.748", "Si -2.860 -9.793 43.906", "Si -3.324 -7.278 43.886", "Ti -0.106 -5.492 46.222", "Ti -4.654 -6.237 45.981", "Si -4.651 -8.826 46.272", "Si -0.095 -2.902 45.944", "Si -3.111 -2.116 46.107", "Si -1.643 -9.608 46.103", "Ti -7.094 -2.808 48.412", "Ti -3.942 -3.558 48.177", "Si -3.953 -6.146 48.459", "Si -7.087 -0.218 48.140", "Si -0.476 -9.437 48.313", "Si -0.933 -6.926 48.299", "Ti -6.388 -0.124 50.606", "Ti -3.233 -0.875 50.372", "Si -3.256 -3.481 50.661", "Si -4.458 -7.541 50.327", "Si 0.238 -6.755 50.512", "Si -0.220 -4.249 50.505", "Ti -3.743 -7.435 52.744", "Ti -0.620 -8.188 52.558", "Si -2.566 -0.768 52.875", "Si -3.807 -4.862 52.582", "Si -6.751 -4.078 52.733", "Si -7.208 -1.564 52.727", "Ti -3.010 -4.772 55.021", "Ti 0.145 -5.531 54.774", "Si 0.137 -8.117 55.055", "Si -3.002 -2.185 54.740", "Si -6.012 -1.404 54.901", "Si -4.552 -8.899 54.894", "Ti -1.063 -0.485 46.234", "Ti -5.611 -1.239 45.992", "Si -5.621 -3.829 46.265", "Si 0.877 -7.897 45.940", "Si -2.152 -7.116 46.106", "Si -2.609 -4.609 46.092", "Ti -6.131 -7.806 48.413", "Ti -2.978 -8.558 48.180", "Si -4.915 -1.146 48.461", "Si -6.128 -5.220 48.137", "Si -1.442 -4.439 48.309", "Si -1.895 -1.930 48.301", "Ti -5.425 -5.124 50.606", "Ti -2.271 -5.876 50.370", "Si -2.294 -8.483 50.660", "Si -5.421 -2.540 50.328", "Si -0.726 -1.754 50.511", "Si 0.745 -9.249 50.508", "Ti -4.705 -2.434 52.746", "Ti -1.583 -3.188 52.560", "Si -1.603 -5.770 52.873", "Si -2.844 -9.862 52.582", "Si -5.788 -9.079 52.732", "Si -6.245 -6.565 52.726", "Ti -2.047 -9.773 55.021", "Ti -0.817 -0.530 54.774", "Si -0.825 -3.116 55.055", "Si -2.040 -7.186 54.740", "Si -5.050 -6.405 54.901", "Si -5.515 -3.898 54.894"], "doped": ["Si -0.001 -6.665 7.873", "Si -5.775 -5.553 8.633", "Si -5.775 -5.548 10.987", "Si -3.850 -4.436 11.774", "Si -3.849 -4.432 14.130", "Si -1.924 -3.320 14.916", "Si -1.923 -3.315 17.273", "Si -1.926 -3.331 7.873", "Si -0.001 -2.219 8.633", "Si 0.000 -2.214 10.987", "Si -5.775 -1.102 11.774", "Si -5.774 -1.098 14.130", "Si -1.924 -9.988 14.916", "Si -1.924 -9.983 17.273", "Si -3.851 -6.665 7.873", "Si -1.926 -5.553 8.633", "Si -1.925 -5.548 10.987", "Si 0.000 -4.436 11.774", "Si 0.001 -4.432 14.130", "Si -5.774 -3.320 14.916", "Si -5.773 -3.315 17.272", "Si -5.775 -3.331 7.874", "Si -3.851 -2.219 8.633", "Si -3.850 -2.214 10.987", "Si -1.925 -1.102 11.774", "Si -1.924 -1.098 14.131", "Si 1.925 -9.988 14.917", "Si 1.926 -9.983 17.274", "Si 1.924 -9.998 7.873", "Si -3.851 -8.887 8.633", "Si -3.850 -8.882 10.987", "Si -1.925 -7.770 11.773", "Si -1.924 -7.766 14.129", "Si 0.001 -6.654 14.915", "Si 0.001 -6.650 17.271", "Si -1.926 -9.999 7.873", "Si -0.001 -8.887 8.633", "Si 0.000 -8.882 10.987", "Si -5.775 -7.770 11.774", "Si -5.774 -7.766 14.130", "Si -3.849 -6.654 14.915", "Si -3.848 -6.650 17.272", "H -0.001 -6.665 6.378", "H -1.926 -3.330 6.378", "H -3.851 -6.664 6.378", "H -5.775 -3.331 6.379", "H 1.924 -9.999 6.378", "H -1.926 -9.999 6.378", "Si 0.001 -2.204 18.059", "Si 0.002 -2.199 20.417", "Si -5.772 -1.088 21.203", "Si -5.772 -1.083 23.561", "Si -1.922 -9.971 24.345", "Si -1.922 -9.965 26.703", "Si 0.003 -8.857 27.498", "Si 0.003 -8.854 29.860", "Si -5.771 -7.741 30.650", "Si 0.001 -8.871 18.059", "Si 0.002 -8.866 20.416", "Si -5.773 -7.755 21.202", "Si -5.772 -7.750 23.560", "Si -3.849 -6.638 24.349", "Si -3.849 -6.632 26.708", "Si -1.921 -5.519 27.488", "Si -1.921 -5.511 29.845", "Si -0.002 -4.401 30.648", "Si -3.849 -2.204 18.058", "Si -3.848 -2.199 20.415", "Si -1.923 -1.087 21.200", "Si -1.923 -1.082 23.557", "Si 1.926 -9.973 24.343", "Si 0.000 0.033 26.700", "Si -3.851 -8.857 27.486", "Si -3.854 -8.854 29.843", "Si -1.933 -7.735 30.620", "Si -3.848 -8.872 18.060", "Si -3.847 -8.867 20.418", "Si -1.923 -7.754 21.204", "Si -1.922 -7.748 23.563", "Si 0.004 -6.639 24.351", "Si 0.006 -6.634 26.712", "Si -5.770 -5.521 27.506", "Si -5.769 -5.513 29.872", "Si -3.837 -4.388 30.637", "Si -5.773 -5.538 18.057", "Si -5.772 -5.534 20.413", "Si -3.847 -4.423 21.197", "Si -3.846 -4.419 23.553", "Si -1.922 -3.307 24.335", "Si -1.921 -3.303 26.689", "Si 0.006 -2.195 27.468", "Si 0.011 -2.196 29.818", "Si -5.771 -1.084 30.606", "Si -1.923 -5.538 18.057", "Si -1.922 -5.534 20.414", "Si 0.003 -4.423 21.200", "Si 0.004 -4.419 23.557", "Si -5.769 -3.309 24.340", "Si -5.766 -3.306 26.696", "Si -3.843 -2.189 27.474", "Si -3.838 -2.181 29.827", "Si -1.903 -1.091 30.614", "Si -5.781 -7.738 33.015", "Si -3.861 -6.583 33.757", "Si -3.901 -6.428 36.107", "Si -1.928 -5.519 37.061", "Si -0.004 -4.398 33.015", "Si -5.770 -3.291 33.790", "Si -5.805 -3.276 36.157", "Si -3.882 -2.147 36.986", "Si -1.940 -7.726 32.972", "Si -0.022 -6.628 33.766", "Si -0.067 -6.682 36.111", "Si -5.913 -5.503 36.962", "Si -3.829 -4.366 32.999", "Si -1.907 -3.284 33.870", "Si -1.903 -3.272 36.296", "Si 0.041 -2.192 37.135", "Si -5.766 -1.088 32.956", "Si -3.825 0.026 33.667", "Si -1.758 -10.018 35.979", "Si 0.017 -8.868 37.002", "Si -1.885 -1.093 32.967", "Si -7.670 0.023 33.773", "Si -5.857 -10.037 36.129", "Sb -3.769 -8.816 37.009", "Ti -4.132 -3.487 39.735", "Ti -1.039 -4.289 39.453", "Si -1.109 -6.928 39.524", "Si -4.134 -0.949 39.150", "Si -7.203 -0.182 39.574", "Si -5.696 -7.715 39.504", "Ti -3.440 -0.887 41.825", "Ti -0.303 -1.638 41.616", "Si -0.260 -4.200 41.856", "Si -1.452 -8.252 41.547", "Si -4.551 -7.482 41.696", "Si -4.997 -4.974 41.651", "Ti -0.817 -8.184 44.038", "Ti -5.355 -8.936 43.819", "Si -7.281 -1.524 44.072", "Si -0.793 -5.595 43.727", "Si -3.835 -4.806 43.882", "Si -4.282 -2.297 43.884", "Ti -3.208 -8.541 39.718", "Ti -0.048 -9.292 39.533", "Si -1.952 -1.873 39.547", "Si -3.254 -5.908 39.219", "Si -6.200 -5.114 39.317", "Si -6.682 -2.639 39.411", "Ti -2.471 -5.857 41.810", "Ti 0.654 -6.598 41.522", "Si 0.738 -9.191 41.873", "Si -2.416 -3.255 41.530", "Si -5.498 -2.501 41.693", "Si -4.032 -9.988 41.700", "Ti -1.771 -3.183 44.026", "Ti -6.321 -3.943 43.806", "Si -6.328 -6.527 44.044", "Si -1.752 -0.582 43.744", "Si -2.858 -9.807 43.903", "Si -3.319 -7.294 43.886", "Ti -0.106 -5.503 46.220", "Ti -4.653 -6.249 45.978", "Si -4.651 -8.837 46.269", "Si -0.093 -2.912 45.942", "Si -3.111 -2.126 46.104", "Si -1.643 -9.618 46.100", "Ti -7.093 -2.817 48.410", "Ti -3.942 -3.567 48.175", "Si -3.952 -6.155 48.456", "Si -7.087 -0.227 48.138", "Si -0.475 -9.446 48.311", "Si -0.933 -6.934 48.298", "Ti -6.387 -0.130 50.605", "Ti -3.233 -0.882 50.370", "Si -3.255 -3.487 50.660", "Si -4.458 -7.547 50.325", "Si 0.239 -6.762 50.510", "Si -0.219 -4.255 50.504", "Ti -3.743 -7.438 52.743", "Ti -0.620 -8.191 52.557", "Si -2.565 -0.771 52.874", "Si -3.807 -4.865 52.582", "Si -6.750 -4.082 52.732", "Si -7.208 -1.567 52.726", "Ti -3.010 -4.772 55.021", "Ti 0.145 -5.531 54.774", "Si 0.137 -8.117 55.055", "Si -3.002 -2.185 54.740", "Si -6.012 -1.404 54.901", "Si -4.552 -8.899 54.894", "Ti -1.063 -0.497 46.231", "Ti -5.611 -1.250 45.989", "Si -5.619 -3.839 46.263", "Si 0.877 -7.909 45.937", "Si -2.150 -7.127 46.104", "Si -2.608 -4.619 46.089", "Ti -6.130 -7.814 48.410", "Ti -2.977 -8.568 48.178", "Si -4.915 -1.155 48.460", "Si -6.126 -5.229 48.135", "Si -1.441 -4.448 48.307", "Si -1.895 -1.938 48.300", "Ti -5.424 -5.131 50.605", "Ti -2.270 -5.883 50.368", "Si -2.294 -8.489 50.659", "Si -5.421 -2.547 50.327", "Si -0.724 -1.760 50.509", "Si 0.745 -9.255 50.507", "Ti -4.704 -2.437 52.745", "Ti -1.583 -3.191 52.559", "Si -1.603 -5.772 52.873", "Si -2.845 -9.866 52.582", "Si -5.787 -9.082 52.731", "Si -6.245 -6.569 52.726", "Ti -2.047 -9.773 55.021", "Ti -0.817 -0.530 54.774", "Si -0.825 -3.116 55.055", "Si -2.040 -7.186 54.740", "Si -5.050 -6.405 54.901", "Si -5.515 -3.898 54.894"]}, "notes_on_the_results": {"warnings": ["In r²SCAN a site about halfway to the interior of Si differs from the like site there by −0.25 eV, so that reference depends on its depth or its neighbours."]}, "run_times": ["r²SCAN relaxation in our DFT code, 28 runs (222 to 223 atoms): 254 to 603 s each on 16 vCPUs (AMD EPYC).", "search of the dopant's sites with the learned potential PET-MAD (222 atoms): 1,290 s on 16 vCPUs (AMD EPYC).", "r²SCAN single point in our DFT code, 26 runs (2 to 222 atoms): 3 to 1,308 s each on 16 vCPUs (AMD EPYC, Intel Xeon).", "HSE06 single point in our DFT code, 12 runs (222 atoms): 210 to 453 s each on 32 vCPUs (AMD EPYC).", "r²SCAN relaxation in our DFT code, 4 runs (444 atoms): 421 to 656 s each on 32 vCPUs (AMD EPYC).", "r²SCAN single point in our DFT code, 4 runs (444 atoms): 325 to 1,039 s each on 32 vCPUs (AMD EPYC).", "r²SCAN band edges of a bulk crystal in our DFT code, 2 runs (2 atoms): 5 s each on 16 vCPUs (AMD EPYC).", "HSE06 single point in our DFT code (222 atoms): 676 s on 60 vCPUs (Intel Xeon).", "HSE06 band edges of a bulk crystal in our DFT code (2 atoms): 7 s on 16 vCPUs (AMD EPYC)."]}